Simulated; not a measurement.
{"formula": "Na2Cu2TeSe", "space_group": "P-6m2", "property": "orbital make-up of the electronic states", "method": {"name": "r²SCAN, with Löwdin's projections of the states", "program": "our DFT code", "known_error": "In our tests on 61 crystals, our DFT code and VASP agreed within 0.05 eV on a centre and 1 point on a share nine times in ten, but another choice of orbitals often changes a share by 10 to 60% of itself, and typically moves a centre by 0.1 eV, or by 0.3 for an early metal's d and 0.7 for a metal's p."}, "notes": ["Our DFT code projects the states on free atoms' orbitals, made orthogonal by Löwdin's method, and our own script averages over energy, so counts and shares are approximate.", "A shell's centre is the mean energy of the middle 80% of its filled states, over all its element's atoms, and its marks are the means around their 10% and 90% points. Its count includes its share of the bonds, so a formally empty shell has one too.", "Energies are from the valence-band top, and states are counted down to −12 eV, or −17 for Te 5s, Te 5p and Se 4p. A shell may have gaps between its marks, so its centre is a mean and needn't be a level. Weight in a distant band can pull a mark far out, and the centre too.", "The shares of the highest filled and the lowest empty state are means over any states that are degenerate with them. Those within 0.3 eV can differ, since a flatter band nearby can outweigh that state.", "These states are calculated without spin–orbit coupling, which would split Se 4p and Te 5p, and could mix or swap the make-up of the band edges.", "The remaining notes are on the crystal's structure and ground state.", "r²SCAN puts Cu's and Ag's filled d levels too high, so such a compound's gap is typically 0.6 to 1.1 eV too narrow, and can close."], "caution": "Some of these results are doubtful; see the notes after them.", "structure": {"cell": {"a": 4.261, "c": 8.367}, "sites": [["Na", "2g", 0, 0, 0.2383], ["Cu", "1c", "1/3", "2/3", 0], ["Cu", "1f", "2/3", "1/3", 0.5], ["Te", "1d", "1/3", "2/3", 0.5], ["Se", "1e", "2/3", "1/3", 0]], "relaxed_in": "r²SCAN", "starting_structure": "a calculated one from the Open Quantum Materials Database"}, "values": {"filled_shells": {"Cu 3d": {"electrons_per_atom": 9.8, "centre_eV": -2.78, "lower_mark_eV": -4.1, "upper_mark_eV": -1.8}, "Te 5s": {"electrons_per_atom": 1.8, "centre_eV": -12.11, "lower_mark_eV": -12.6, "upper_mark_eV": -9.4}, "Te 5p": {"electrons_per_atom": 5.0, "centre_eV": -3.58, "lower_mark_eV": -5.7, "upper_mark_eV": -1.3}, "Se 4p": {"electrons_per_atom": 5.1, "centre_eV": -3.9, "lower_mark_eV": -5.7, "upper_mark_eV": -1.6}}, "shares_within_0.3_eV_of_the_valence_band_top_percent": {"Te 5p": 58, "Cu 3d": 34, "Se 4p": 1, "the rest": 6}, "shares_within_0.3_eV_of_the_conduction_band_bottom_percent": {"Cu 3d": 6, "Se 4p": 6, "Te 5s": 2, "Te 5p": 2, "the rest": 84}, "shares_of_the_highest_filled_state_percent": {"Te 5p": 60, "Cu 3d": 34, "Se 4p": 2, "the rest": 5}, "shares_of_the_lowest_empty_state_percent": {"Cu 3d": 5, "Te 5s": 3, "the rest": 91}}, "ground_state": {"method": "r²SCAN", "program": "our DFT code", "energy_above_hull_meV_per_atom": 47, "magnetic_order": "none"}, "notes_on_the_results": {"notes": ["The rest of the states lies in shells that aren't named, such as most elements' outer s, or in no orbital, as between the atoms. At the conduction-band bottom it is so large that the named shells are a poor description. Most metals' empty p shells aren't projected on, so their neighbours' counts and shares take in part of that weight."]}, "run_times": {"this_property": ["Our DFT code, r²SCAN single point with density of states (6 atoms, 500 k-points, 1,575-point k-mesh for the density of states): 57 s on 4 vCPUs (Intel Xeon)."]}}